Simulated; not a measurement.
{"formula": "Hf4ZrFe5", "space_group": "P4/mmm", "property": "magnetic ground state among collinear orders", "method": {"name": "r²SCAN", "program": "dft", "known_error": "On metals of V to Ni other than oxides and halides in our tests, it told rightly whether a magnet has a net moment or is an antiferromagnet in 82 of 96, made strong magnets' net moments 14% too large on average, and gave moments to 13 of 22 that have no magnetic order. Its competing phases and elements may have used any of our builds. Put on one zero, their energies agreed within 0.13 meV per atom in nine of ten, but about one magnetic run in fifty ended in another state."}, "notes": ["The moments are spins alone, and a site's is that within a sphere whose radius is about 0.4 of its atom's shortest bond.", "A label such as Fe1 counts that element's sites, in the structure's order.", "The values with spin–orbit coupling rest on a further run, with no atom moved and the spins started along c. All the others leave it out.", "r²SCAN puts the magnetic metals Cr, Fe and Co too low in energy beside many of their compounds, so one that has been made can seem unstable, most of all where that element is among its competing phases.", "Plain r²SCAN's moments in the antiferromagnetic metals that we tested were about right where the measured ones are large, but 1 to 2 μB too high where those are about 2 μB or less. Plain r²SCAN also gives moments, small or large, to many metals that have no magnetic order."], "caution": "Some of these results are doubtful; see the notes after them.", "structure": {"cell": {"a": 3.155, "c": 15.595}, "sites": [["Hf", "2g", 0, 0, 0.2011], ["Hf", "2g", 0, 0, 0.4003], ["Zr", "1a", 0, 0, 0], ["Fe", "1d", 0.5, 0.5, 0.5], ["Fe", "2h", 0.5, 0.5, 0.1015], ["Fe", "2h", 0.5, 0.5, 0.3006]], "relaxed_in": "r²SCAN", "starting_structure": "a calculated one from the Alexandria database"}, "values": {"magnetic_order": "antiferromagnetic", "kind_of_order_is_decided_in_this_method": true, "net_moment_μB_per_formula_unit": 0.0, "site_moments_μB": {"Fe1": [0.96, -0.96], "Fe2": [1.16, -1.16], "Fe3": [1.0, -1.0]}, "with_spin_orbit": {"sizes_of_spin_moments_μB": {"Fe": {"from": 0.76, "to": 1.13}}}, "without_it_on_the_same_k_points": {"sizes_of_spin_moments_μB": {"Fe": {"from": 0.75, "to": 1.13}}}, "list_of_orders": [{"order": "the ground state's order (spins opposed in all of the Fe2–Fe3 pairs at 3.10 Å, all of the Fe1–Fe3 pairs at 3.11 Å, none of the Fe1–Fe1 pairs at 3.15 Å, 1/5 of the Fe2–Fe2 pairs at 3.16 Å and none of the Fe1–Fe2 pairs at 6.21 Å)", "energy_meV_per_magnetic_atom": -9.4}, {"order": "spins opposed in all of the Fe2–Fe3 pairs at 3.10 Å and 1/5 of the Fe2–Fe2 pairs at 3.16 Å (1.1 μB on only 4/5 of the Fe)", "energy_meV_per_magnetic_atom": -5.3}, {"order": "spins opposed in all of the Fe2–Fe3 pairs at 3.10 Å, all of the Fe1–Fe3 pairs at 3.11 Å, none of the Fe1–Fe1 pairs at 3.15 Å, 1/5 of the Fe2–Fe2 pairs at 3.16 Å and half of the Fe1–Fe2 pairs at 6.21 Å (0.9 to 1.2 μB on only 4/5 of the Fe)", "energy_meV_per_magnetic_atom": -4.5}, {"order": "spins opposed in all of the Fe2–Fe3 pairs at 3.10 Å, all of the Fe1–Fe3 pairs at 3.11 Å, none of the Fe1–Fe1 pairs at 3.15 Å, none of the Fe2–Fe2 pairs at 3.16 Å and none of the Fe1–Fe2 pairs at 6.21 Å", "energy_meV_per_magnetic_atom": 0}]}, "ground_state": {"method": "r²SCAN", "program": "dft", "energy_above_hull_meV_per_atom": 89}, "notes_on_the_results": {"notes": ["By their coarse meshes of k-points, the list's energies can be several meV off.", "Spins are opposed in all of the Fe2–Fe3 pairs at 3.10 Å and in all of the Fe1–Fe3 pairs at 3.11 Å. The spins form alternating (001) layers, 3.2 Å apart.", "This is the lowest state found from 36 collinear starts. The list's distances and energies, per Fe, are from rougher runs with fewer k-points, on the structure relaxed from parallel spins. With the full k-points, and relaxed only where that promised a gain, this state lies 8.2 meV per Fe below the state that parallel spins led to. Relaxing this order promised next to no gain, so its structure is the one to which the parallel start relaxed. Some spins of a parallel start turned over by themselves, so there is no relaxed parallel state to compare with. The list leaves out further states, from −3.9 up."]}}